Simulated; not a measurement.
{"formula": "La3Sb2As", "space_group": "Immm", "property": "orbital make-up of the electronic states", "method": {"name": "r²SCAN+rVV10, with Löwdin's projections of the states", "program": "our DFT code", "known_error": "In our tests on 61 crystals, our DFT code and VASP agreed within 0.05 eV on a centre and 1 point on a share nine times in ten, but another choice of orbitals often changes a share by 10 to 60% of itself, and typically moves a centre by 0.1 eV, or by 0.3 for an early metal's d and 0.7 for a metal's p."}, "notes": ["Our DFT code projects the states on free atoms' orbitals, made orthogonal by Löwdin's method, and our own script averages over energy, so counts and shares are approximate.", "A shell's centre is the mean energy of the middle 80% of its filled states, over all its element's atoms, and its marks are the means around their 10% and 90% points. Its count includes its share of the bonds, so a formally empty shell has one too.", "Energies are from the Fermi level, and states are counted down to −12 eV, or −17 for La 5d, Sb 5s, Sb 5p, As 4s and As 4p. A shell may have gaps between its marks, so its centre is a mean and needn't be a level. Weight in a distant band can pull a mark far out, and the centre too.", "Densities of states are of both spins, and are converged to about 5%, except beside narrow peaks and in dips. Those at the Fermi level are averaged over about 0.1 eV, so beside a steep edge they take in its tail.", "The rest of the states lies in shells that aren't named, such as most elements' outer s, or in no orbital, as between the atoms. Most metals' empty p shells aren't projected on, so their neighbours' counts and shares take in part of that weight.", "The d shell of La is wide enough to take in part of the neighbours' states, so its weight in the filled states and at the Fermi level can be too high.", "The f shell of La is empty in the free atom, so its count is mixed in from other states, and its weight in the filled states and at the Fermi level depends much on the projection.", "These states are calculated without spin–orbit coupling, which would split Sb 5p."], "structure": {"cell": {"a": 4.518, "b": 6.43, "c": 13.629}, "sites": [["La", "2a", 0, 0, 0], ["La", "4i", 0, 0, 0.3426], ["Sb", "4j", 0.5, 0, 0.1693], ["As", "2d", 0.5, 0, 0.5]], "relaxed_in": "r²SCAN+rVV10", "starting_structure": "a calculated one from the Alexandria database"}, "values": {"filled_shells": {"La 5d": {"electrons_per_atom": 1.9, "centre_eV": null, "lower_mark_eV": null, "upper_mark_eV": -0.9}, "La 4f": {"electrons_per_atom": 0.2, "centre_eV": -1.17, "lower_mark_eV": -3.8, "upper_mark_eV": -0.4}, "Sb 5s": {"electrons_per_atom": 1.5, "centre_eV": -8.4, "lower_mark_eV": -8.7, "upper_mark_eV": -8.0}, "Sb 5p": {"electrons_per_atom": 3.8, "centre_eV": -1.6, "lower_mark_eV": -2.7, "upper_mark_eV": -0.7}, "As 4s": {"electrons_per_atom": 1.5, "centre_eV": -9.74, "lower_mark_eV": -9.9, "upper_mark_eV": -9.4}, "As 4p": {"electrons_per_atom": 3.9, "centre_eV": -1.75, "lower_mark_eV": -2.7, "upper_mark_eV": -1.0}}, "states_at_the_fermi_level_per_eV_per_atom": 0.067, "mean_states_per_eV_per_atom_in_ranges_from_the_fermi_level": {"−1.5 to 0 eV": 0.82, "−0.3 to 0 eV": 0.088, "0 to 0.3 eV": 0.068, "0 to 1.5 eV": 0.3}, "shares_at_the_fermi_level_percent": {"La 5d": 44, "Sb 5p": 33, "La 4f": 11, "As 4p": 9, "the rest": 2}, "states_at_the_fermi_level_per_eV_per_atom_of_its_element": {"La 5d": 0.059, "La 4f": 0.015, "Sb 5s": 0.0, "Sb 5p": 0.066, "As 4s": 0.0, "As 4p": 0.037}}, "ground_state": {"method": "r²SCAN+rVV10", "program": "our DFT code", "energy_above_hull_meV_per_atom": 22, "magnetic_order": "none"}, "notes_on_the_results": {"notes": ["Part of La 5d lies far down, among the s bands, which pull its lower mark down to −7.4 eV, and can pull its centre too, which comes out at −2.09 eV, so neither is given as a value.", "Within 1.5 eV of the Fermi level the density of states, per eV and atom and averaged over about 0.1 eV, is highest (2.46) at the lower end of that range. Within 1.5 eV of the Fermi level it is lowest (0.053) at +0.05 eV.", "The remaining notes are on the crystal's structure and ground state.", "Spin–orbit coupling takes the ground state's density of states at the Fermi level from 0.07 to 0.09 per eV per atom."]}, "run_times": {"this_property": ["Our DFT code, r²SCAN+rVV10 single point with density of states (6 atoms, 8×8×8 k-mesh, 15×15×15 k-mesh for the density of states): 32 s on 16 vCPUs (AMD EPYC)."]}}